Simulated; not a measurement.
{"formula": "CaPd4Zn2", "space_group": "Fmmm", "property": "relaxed structure and formation energy", "method": {"name": "r²SCAN", "program": "dft", "known_error": "On alloys and other crystals with few anions or none in our tests, it missed measured formation enthalpies by 0.05 eV per atom and volumes by 1.5% on average. Its competing phases and elements may have used any of our builds. Put on one zero, their energies agreed within 0.13 meV per atom in nine of ten, but about one magnetic run in fifty ended in another state."}, "notes": ["A learned potential took the relaxation's first steps, and DFT finished it. No distortion of lower symmetry was looked for, except any that an order of spins or orbitals brings, so the crystal may be unstable against one.", "The hull is built from a list of measured and predicted phases of these elements, in the same method. Most of those were relaxed by a learned potential and then loosely by DFT, which in a few left the potential's cell as it was.", "In our tests the cohesive energies of 22 transition metals missed by 0.4 eV per atom on average, and a compound carries its elements' errors in proportion.", "The states at the Fermi level are averaged over about 0.1 eV.", "A label such as Pd1 counts that element's sites, in the structure's order.", "The formation energy is relative to fcc Ca, fcc Pd (ferromagnetic in r²SCAN, unlike the real metal; the moments lower that metal by about 10 meV per Pd atom) and hcp Zn.", "Our list of phases has no other structure of this formula, so none was compared."], "values": {"formation_energy_eV_per_atom": -0.549, "energy_above_hull_meV_per_atom": 98, "cohesive_energy_eV_per_atom": 3.61, "band_gap_eV": 0.0, "states_at_fermi_level_per_eV_per_atom": 0.27, "unenhanced_sommerfeld_coefficient_mJ_per_K2_per_mol_of_atoms": 0.62, "density_g_per_cm3": 8.55, "volume_Å3_per_atom": 16.55, "magnetic_order": "none", "dimensions_of_bonding": 3, "is_polar": false, "nearest_neighbours_Å": {"Pd–Zn": 2.5, "Ca–Pd": 2.75}, "neighbours": {"Ca": "6 Pd (2 at 2.75 and 4 at 3.13 Å) and 6 Zn (2 at 3.01 and 4 at 3.32 Å)", "Pd1": "4 Zn at 2.61 Å and 6 Pd (2 at 2.70 and 4 at 2.87 Å)", "Pd2": "2 Zn at 2.50 Å, 3 Ca (1 at 2.75 and 2 at 3.13 Å) and 6 Pd (4 at 2.87 and 2 at 2.93 Å)", "Zn": "6 Pd (2 at 2.50 and 4 at 2.61 Å), 2 Zn at 2.91 Å and 3 Ca (1 at 3.01 and 2 at 3.32 Å)"}, "lowest_mixture_of_other_formulas": [{"formula": "PdZn", "space_group": "P4/mmm", "share_of_atoms": 0.571, "formation_energy_eV_per_atom": -0.596, "structure_is_from": "the Materials Project"}, {"formula": "CaPd2", "space_group": "Fd-3m", "share_of_atoms": 0.429, "formation_energy_eV_per_atom": -0.716, "structure_is_from": "the Materials Project"}], "energy_above_that_mixture_meV_per_atom": 98}, "structure": {"cell": {"a": 5.396, "b": 8.685, "c": 9.888}, "sites": [["Ca", "4a", 0, 0, 0], ["Pd", "8f", 0.25, 0.25, 0.25], ["Pd", "8h", 0, 0.3164, 0], ["Zn", "8i", 0, 0, 0.3047]], "relaxed_in": "r²SCAN", "before_relaxation": {"source": "a calculated one from the Alexandria database", "space_group": "Fmmm", "cell": {"a": 5.449, "b": 8.803, "c": 9.98}, "sites": [["Ca", "4a", 0, 0, 0], ["Pd", "8f", 0.25, 0.25, 0.25], ["Pd", "8h", 0, 0.3153, 0], ["Zn", "8i", 0, 0, 0.3048]]}}, "notes_on_the_results": {"notes": ["No lower state came from starting with parallel spins.", "Its electrons could fill whole bands, but these overlap the next by at least 1.70 eV."]}, "run_times": {"relaxation_and_ground_state": ["The learned potential PET-MAD, first guess at the structure, which DFT may not use (7 atoms): 16 s on 4 vCPUs (AMD EPYC).", "r²SCAN single point, 5 runs (7 atoms): from 9 s (256 k-points, light settings) to 22 s (864 k-points) on 4 vCPUs, summing to 64 s.", "r²SCAN relaxation (7 atoms, 360 k-points, 5 steps): 7 s on 16 vCPUs (AMD EPYC).", "r²SCAN single point with band energies (7 atoms, 384 k-points, bands at 313 k-points): 12 s on 16 vCPUs (AMD EPYC).", "Together these used 10 vCPU-minutes."]}}